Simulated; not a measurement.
{"formula": "Hg2Cd2ZnTe5", "space_group": "I-4m2", "property": "surface energy and band edges", "of": {"face": "(1 1 10)", "termination": "Hg2Cd2ZnTe5, with Hg2Cd2ZnTe5 at 2.28 Å beneath it as cut"}, "method": {"name": "r²SCAN+rVV10 on a slab, with HSE06 for the band edges that are marked so", "program": "dft", "known_error": "In our tests on ten faces, ionisation energies were on average 0.4 eV off in HSE06 and 0.8 in r²SCAN, and up to 1.1 and 1.7 too low (MgO), and seven faces' affinities 0.3 and 0.4 eV off on average, and up to 0.9 and 1.2; the surface energy is untested."}, "notes": ["The cut breaks 2.7 Cd–Te (2.81 to 2.82 Å), 2.7 Hg–Te (2.81 to 2.82 Å) and 1.4 Zn–Te (2.67 Å) bonds per nm², for the two new faces together.", "The slab is bare and stoichiometric. A learned potential (PET-OMat) chose its cut and starting positions, from which r²SCAN+rVV10 relaxed it, with its middle held. A reconstruction may have been missed.", "The remaining notes are on the crystal's structure and ground state.", "The ground state's two gaps alone don't show whether spin–orbit coupling has inverted the bands.", "With spin–orbit coupling a gap in r²SCAN+rVV10 is usually too narrow, unless the bands are inverted, so it needn't be nearer the real one than the gap without."], "caution": "Some of these results are doubtful; see the notes after them.", "values": {"surface_energy_J_per_m2": 0.33, "ionisation_energy_eV": 5.2, "electron_affinity_eV": 4.74, "ionisation_energy_hse06_eV": 5.41, "electron_affinity_hse06_eV": 4.54, "gap_at_face_eV": 0.46, "tensile_surface_stress_averaged_over_directions_N_per_m": 0.3, "outer_atoms_move_out_from_slab_middle_A": {"Te": {"least": 0.12, "greatest": 0.31}, "Cd": -0.59, "Hg": -0.56, "Zn": -0.68}}, "structure": {"cell": {"a": 4.536, "c": 32.356}, "sites": [["Hg", "4e", 0, 0, 0.1985], ["Cd", "4e", 0, 0, 0.4046], ["Zn", "2a", 0, 0, 0], ["Te", "2c", 0, 0.5, 0.25], ["Te", "4f", 0, 0.5, 0.0438], ["Te", "4f", 0, 0.5, 0.6467]], "relaxed_in": "r²SCAN+rVV10", "starting_structure": "a calculated one, made by putting other elements into a structure from the Materials Project or the Crystallography Open Database and relaxing it with the learned potential PET-OMat", "slab": {"atoms": 80, "thickness_A": 18.2, "surface_cell": {"a": 6.41, "b": 22.78, "gamma": 90.0}}}, "ground_state": {"method": "r²SCAN+rVV10", "program": "dft", "energy_above_hull_meV_per_atom": 11, "magnetic_order": "none"}, "notes_on_the_results": {"notes": ["The values leave out spin–orbit coupling, which takes the crystal's gap from 0.46 to 0.22 eV, and can move both band edges. If it inverts the bands, the real face may have states that cross the gap.", "The remaining notes are on the crystal's structure and ground state.", "In r²SCAN+rVV10, a gap as narrow as this crystal's is often half the real one, or less."]}, "run_times": {"this_property": ["The learned potential PET-OMat, first guess at the structure, which DFT may not use (10 atoms): 8 s on 4 vCPUs (AMD EPYC).", "The learned potential PET-OMat, screening and relaxations of candidate slabs, 4 runs (at most 128 atoms): from 45 s (1 face) to 5.9 min (14 faces) on 16 vCPUs, summing to 8.7 min.", "r²SCAN+rVV10 single point, 13 runs: from 26 s (50 atoms, 3 k-points, cell with vacuum) to 3.8 min (50 atoms, 48 k-points, cell with vacuum) on 16 vCPUs (AMD EPYC), summing to 21 min.", "r²SCAN+rVV10 single point (20 atoms, 9 k-points, cell with vacuum): 33 s on 4 vCPUs (AMD EPYC).", "r²SCAN+rVV10 single point, 5 runs: from 46 s (10 atoms, 150 k-points) to 2.0 min (50 atoms, 7 k-points, cell with vacuum) on 4 vCPUs, summing to 6.3 min.", "r²SCAN+rVV10 single point (20 atoms, 25 k-points, cell with vacuum): 21 s on 16 vCPUs (AMD EPYC).", "r²SCAN+rVV10 single point (50 atoms, 10 k-points, cell with vacuum): 5 s on one H100 GPU.", "r²SCAN+rVV10 relaxation in a fixed cell (20 atoms, 16 k-points, cell with vacuum, 4 steps): 1.7 min on 4 vCPUs (Intel Xeon 6975P-C).", "r²SCAN+rVV10 relaxation in a fixed cell, 2 runs (50 atoms, cell with vacuum): 6 s (5 k-points, 4 steps) and 6 s (4 k-points, 6 steps) on one H100 GPU.", "r²SCAN+rVV10 relaxation in a fixed cell, 3 runs (cell with vacuum): from 62 s (40 atoms, 16 k-points, 5 steps) to 2.5 min (80 atoms, 5 k-points, 6 steps) on 16 vCPUs (AMD EPYC), summing to 5.8 min.", "r²SCAN+rVV10 single point with band energies, 3 runs (cell with vacuum): from 60 s (40 atoms, 25 k-points, bands at 13 k-points) to 4.9 min (80 atoms, 10 k-points, bands at 10 k-points) on 16 vCPUs (AMD EPYC), summing to 10 min.", "r²SCAN+rVV10 single point with band energies, 2 runs (10 atoms, bands at 1 k-point): 12 s (49 k-points) and 14 s (81 k-points) on 4 vCPUs (AMD EPYC).", "HSE06 single point with band energies (10 atoms, 49 k-points, bands at 1 k-point): 37 s on 16 vCPUs (AMD EPYC).", "HSE06 single point, 3 runs (cell with vacuum): from 70 s (20 atoms, 9 k-points) to 4.6 min (50 atoms, 4 k-points) on 16 vCPUs (AMD EPYC), summing to 10 min.", "Together these used 16 vCPU-hours and 17 s of an H100.", "These runs were for 5 cuts of its faces together."]}}